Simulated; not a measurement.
{"formula": "Sc5Si2Sb", "space_group": "I4/mcm", "property": "magnetic moments under pressure", "method": {"name": "r²SCAN, from cells of slightly less and more volume with the shape and atoms relaxed, at 0 K", "program": "dft", "known_error": "In our tests of r²SCAN on three strongly magnetic metals, the net moment's fall with pressure was within 12% of the measured one in two of them, but three times too small in YFe₂, and in 29 crystals whose d ln m/d ln V was 1 or more, another meta-GGA found no magnetic order in half, and typically differed by a factor of two in the rest."}, "notes": ["The values leave out spin–orbit coupling.", "The remaining notes are on the crystal's structure and ground state.", "r²SCAN can give a metal moments that are too large, or that the real one lacks, and can choose the wrong order."], "values": {"log_moment_slope_with_log_volume": 0.1, "hydrostatic_bulk_modulus_GPa": 85.0}, "structure": {"cell": {"a": 7.158, "c": 12.962}, "sites": [["Sc", "4c", 0, 0, 0], ["Sc", "16l", 0.1647, 0.6647, 0.1408], ["Si", "8h", 0.3685, 0.8685, 0], ["Sb", "4a", 0, 0, 0.25]], "relaxed_in": "r²SCAN", "starting_structure": "a calculated one from the Alexandria database"}, "ground_state": {"method": "r²SCAN", "program": "dft", "energy_above_hull_meV_per_atom": 23, "magnetic_order": "ferromagnetic"}, "notes_on_the_results": {"notes": ["With 2% less and more volume (steps of 0.02 in ln V), and the shape and atoms relaxed, in the same magnetic order, the pressure changes by +1.77 and −1.63 GPa, which is a bulk modulus of 85.0 GPa. Each 1% of volume changes a by 0.31% and c by 0.39%.", "The integral of the spin density's size, which is 0.32 μB per atom, changes by −0.22% when squeezed and by +0.18% when stretched, so d ln m/d ln V is 0.10. The net moment changes by +0.011 and −0.011 μB per formula unit."]}, "run_times": {"this_property": ["r²SCAN relaxation in a fixed cell, 5 runs (16 atoms, 245 k-points, spin-polarised): from 21 s (1 step) to 52 s (4 steps) on 16 vCPUs (AMD EPYC), summing to 3.0 min."]}}